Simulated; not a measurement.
{"material": "Ir(001) on CeO₂(110) (fluorite structure)", "family": "metal films on oxides and halides", "design": {"metal": "Ir(001)", "substrate": "CeO2(110)"}, "interface": "Ir(001) on CeO₂(110) (fluorite structure)", "metal_structure": "fcc", "model": "A clean film on a clean face, at 0 K. It is strained to a common cell with at least six of its atoms to a layer, and never to a smaller one or a multiple of that, even where the two lattices match, so it usually meets the face at many different sites. The work of adhesion is the work to part them, or twice the metal's surface energy if that is less. The contact angle follows from it by the Young–Dupré equation.", "method": "r²SCAN+rVV10 with PAW at 450 eV, in the DFT code. The learned potential PET-MAD searched for the face's reconstruction and the film's placing, and DFT relaxed the lowest that it found, with the ceramic's lower half held and the film's outer layers rigid. There is no dipole correction. Each material's crystal and surface energy, and an insulator's band edges, were calculated once beforehand, and aren't among this design's timed runs.", "check_against_measurements": {"summary": "The work of adhesion was compared with published wetting, mostly read at second hand (Harding 1970, Ogino 1973, Li 1992, Gladkikh 2015, and others). Nearly all is of liquid drops, whose works were divided by 0.78, the median ratio of the liquids' measured tensions to the calculated surface energies. On 46 pairs, changes were 0.73 J/m² off, against 0.84 for predicting none, but changes of substrate alone were no better than predicting none, and Fe, Co and Ni on silica came out about 1 J/m² too low. So the least change is supported only for a change of metal. A single contact angle, fitted to all pairs, does better, at 0.60. Pairs that reacted in the laboratory were left out, though some are allowed here, such as Ti on MgO. The angle was not scored, and the height and the barrier are unchecked. Three pairs that were found later, on Y₂O₃ and BaTiO₃, were missed by 0.4 to 0.6 J/m², and leave those figures nearly as they are. Only 16 of the listed crystals were compared, so the rest are unchecked, as are films of Sb, Bi and compounds.", "properties": {"work of adhesion": {"bar": "missed, with an error in a change of 0.73 J/m² where at most 0.45 was allowed, and 73% of signs right where 80% were needed", "least_change_taken_as_resolved": "0.8 J/m²"}}, "failed": {"a work of adhesion's change between two substrates": "an error in a change of 0.68 J/m², against a bar of 0.45 and 0.60 for predicting no change"}}, "warnings": ["A barrier below about 1 eV may be no barrier at all, since r²SCAN's Fermi level stops near its own conduction edge, which lies up to 0.8 eV below HSE06's.", "There is no Hubbard U, and no spin unless the metal is a magnet, so electrons that pass to the oxide's cations are poorly described."], "work_of_adhesion_J_per_m2": 2.11, "work_to_part_J_per_m2": 2.11, "work_to_part_before_sides_relax_J_per_m2": 2.77, "work_to_part_by_PET_MAD_J_per_m2": 1.48, "given_back_as_sides_relax_J_per_m2": {"film": 0.18, "ceramic": 0.48}, "contact_angle_degrees": 114, "metal_surface_energy_J_per_m2": 3.55, "ceramic_surface_energy_mean_of_both_faces_J_per_m2": 1.46, "first_layer_above_highest_ceramic_atom_angstrom": 1.58, "first_layer_to_nearest_ceramic_atom": {"Ir–Ce": {"least_angstrom": 2.83, "mean_angstrom": 2.98, "film_atoms": 14, "film_atoms_near_the_least": 14, "near_means_within_angstrom": 0.35}, "Ir–O": {"least_angstrom": 2.05, "mean_angstrom": 2.35, "film_atoms": 14, "film_atoms_near_the_least": 10, "near_means_within_angstrom": 0.35}}, "in_the_top_angstrom_of_a_cell_of_the_bare_face": "2 O and 1 Ce", "area_angstrom2": 103.9, "film_principal_strains": [0.0099, -0.0003], "angle_as_laid_between_film_shortest_in_plane_bond_and_face_shortest_repeat_degrees": 0.0, "k_mesh": [5, 2, 1], "electron_barrier_with_HSE06_edges_eV": 0.86, "ceramic_HSE06_gap_on_its_mesh_eV": 3.7, "barrier_range_over_the_middle_atoms_eV": 0.47, "barrier_definition": "The bulk's HSE06 conduction edge, lined up on the electrostatic potential at the slab's middle atoms, less the slab's r²SCAN+rVV10 Fermi level. The range is the span of those atoms' line-ups. That span is between single sites of a thin, relaxed slab, and isn't the mean's error. In 173 test designs the innermost atoms alone moved the mean by at most about 0.25 eV.", "bulk_HSE06_and_r2SCAN_edges_seconds_on_16_CPUs": 5, "structure_relaxed_by_PET_MAD": {"cell_angstrom": [[0.0, 5.421, 0.0], [-19.166, 0.0, 0.0], [0.0, 0.0, 26.678]], "elements": ["Ce", "Ce", "Ce", "Ce", "Ce", "O", "O", "O", "O", "O", "O", "O", "O", "O", "O", "Ce", "Ce", "Ce", "Ce", "Ce", "O", "O", "O", "O", "O", "O", "O", "O", "O", "O", "Ce", "Ce", "Ce", "Ce", "Ce", "O", "O", "O", "O", "O", "O", "O", "O", "O", "O", "Ce", "Ce", "Ce", "Ce", "Ce", "O", "O", "O", "O", "O", "O", "O", "O", "O", "O", "Ce", "Ce", "Ce", "Ce", "Ce", "O", "O", "O", "O", "O", "O", "O", "O", "O", "O", "Ir", "Ir", "Ir", "Ir", "Ir", "Ir", "Ir", "Ir", "Ir", "Ir", "Ir", "Ir", "Ir", "Ir", "Ir", "Ir", "Ir", "Ir", "Ir", "Ir", "Ir", "Ir", "Ir", "Ir", "Ir", "Ir", "Ir", "Ir", "Ir", "Ir", "Ir", "Ir", "Ir", "Ir", "Ir", "Ir", "Ir", "Ir", "Ir", "Ir", "Ir", "Ir", "Ir", "Ir", "Ir", "Ir", "Ir", "Ir", "Ir", "Ir", "Ir", "Ir", "Ir", "Ir", "Ir", "Ir"], "positions_angstrom": [[-13.417, 2.711, 5.626], [-9.584, 2.711, 5.626], [-5.751, 2.711, 5.626], [-1.918, 2.711, 5.626], [-17.251, 2.711, 5.626], [-15.331, 1.43, 5.5], [-11.498, 1.43, 5.5], [-7.665, 1.43, 5.5], [-3.831, 1.43, 5.5], [-19.164, 1.43, 5.5], [-15.333, 3.998, 5.504], [-11.499, 3.998, 5.504], [-7.666, 3.998, 5.504], [-3.833, 3.998, 5.504], [-19.166, 3.998, 5.504], [-15.332, 5.421, 7.311], [-11.499, 5.421, 7.311], [-7.666, 5.421, 7.311], [-3.832, 5.421, 7.311], [-19.166, 5.421, 7.311], [-13.416, 4.057, 7.382], [-9.583, 4.057, 7.382], [-5.75, 4.057, 7.382], [-1.916, 4.057, 7.382], [-17.249, 4.057, 7.382], [-13.416, 1.362, 7.381], [-9.583, 1.362, 7.381], [-5.75, 1.362, 7.381], [-1.916, 1.362, 7.381], [-17.249, 1.362, 7.381], [-13.416, 2.71, 9.304], [-9.583, 2.71, 9.304], [-5.75, 2.71, 9.304], [-1.917, 2.71, 9.304], [-17.25, 2.71, 9.304], [-15.333, 1.355, 9.305], [-11.5, 1.355, 9.305], [-7.666, 1.355, 9.305], [-3.833, 1.355, 9.305], [0.0, 1.355, 9.305], [-15.333, 4.066, 9.305], [-11.5, 4.066, 9.305], [-7.666, 4.066, 9.305], [-3.833, 4.066, 9.305], [0.0, 4.066, 9.305], [-15.335, 5.443, 11.211], [-11.511, 5.421, 11.276], [-7.655, 5.421, 11.274], [-3.832, 5.443, 11.211], [-0.0, 5.366, 11.171], [-13.43, 4.094, 11.226], [-9.584, 4.062, 11.354], [-5.738, 4.094, 11.227], [-2.01, 4.104, 11.19], [-17.156, 4.104, 11.19], [-13.415, 1.352, 11.22], [-9.585, 1.353, 11.358], [-5.75, 1.353, 11.22], [-1.858, 1.384, 11.326], [-17.313, 1.383, 11.328], [-13.461, 2.713, 13.024], [-9.58, 2.706, 13.158], [-5.706, 2.714, 13.024], [-1.917, 2.794, 13.076], [-17.247, 2.794, 13.073], [-15.339, 4.072, 13.307], [-11.633, 4.045, 13.375], [-7.54, 4.044, 13.371], [-3.831, 4.073, 13.307], [-0.001, 3.949, 12.836], [-15.316, 1.37, 13.303], [-11.643, 1.359, 13.378], [-7.528, 1.359, 13.373], [-3.852, 1.371, 13.305], [-0.009, 1.365, 13.889], [-15.123, 6.732, 15.33], [-12.229, 6.726, 15.358], [-9.591, 6.732, 15.656], [-6.951, 6.723, 15.357], [-4.057, 6.733, 15.329], [-1.343, 6.706, 15.515], [-17.836, 6.705, 15.51], [-15.117, 9.493, 15.336], [-12.223, 9.501, 15.36], [-9.59, 9.48, 15.662], [-6.955, 9.499, 15.358], [-4.06, 9.496, 15.336], [-1.333, 9.457, 15.624], [-17.846, 9.456, 15.621], [-16.389, 8.094, 17.314], [-13.703, 8.111, 17.204], [-11.028, 8.107, 17.375], [-8.156, 8.107, 17.374], [-5.481, 8.111, 17.203], [-2.797, 8.097, 17.315], [-0.009, 8.086, 17.426], [-16.404, 5.423, 17.338], [-13.69, 5.402, 17.212], [-11.004, 5.399, 17.424], [-8.179, 5.399, 17.423], [-5.492, 5.401, 17.211], [-2.78, 5.423, 17.34], [-0.009, 5.391, 17.46], [-15.068, 6.75, 19.261], [-12.33, 6.75, 19.261], [-9.592, 6.75, 19.261], [-6.854, 6.75, 19.261], [-4.116, 6.75, 19.261], [-1.378, 6.75, 19.261], [-17.806, 6.75, 19.261], [-15.068, 9.46, 19.261], [-12.33, 9.46, 19.261], [-9.592, 9.46, 19.261], [-6.854, 9.46, 19.261], [-4.116, 9.46, 19.261], [-1.378, 9.46, 19.261], [-17.806, 9.46, 19.261], [-16.437, 8.105, 21.178], [-13.699, 8.105, 21.178], [-10.961, 8.105, 21.178], [-8.223, 8.105, 21.178], [-5.485, 8.105, 21.178], [-2.747, 8.105, 21.178], [-0.009, 8.105, 21.178], [-16.437, 5.394, 21.178], [-13.699, 5.394, 21.178], [-10.961, 5.394, 21.178], [-8.223, 5.394, 21.178], [-5.485, 5.394, 21.178], [-2.747, 5.394, 21.178], [-0.009, 5.394, 21.178]]}, "structure_relaxed_by_DFT": {"cell_angstrom": [[0.0, 5.421, 0.0], [-19.166, 0.0, 0.0], [0.0, 0.0, 26.678]], "elements": ["Ce", "Ce", "Ce", "Ce", "Ce", "O", "O", "O", "O", "O", "O", "O", "O", "O", "O", "Ce", "Ce", "Ce", "Ce", "Ce", "O", "O", "O", "O", "O", "O", "O", "O", "O", "O", "Ce", "Ce", "Ce", "Ce", "Ce", "O", "O", "O", "O", "O", "O", "O", "O", "O", "O", "Ce", "Ce", "Ce", "Ce", "Ce", "O", "O", "O", "O", "O", "O", "O", "O", "O", "O", "Ce", "Ce", "Ce", "Ce", "Ce", "O", "O", "O", "O", "O", "O", "O", "O", "O", "O", "Ir", "Ir", "Ir", "Ir", "Ir", "Ir", "Ir", "Ir", "Ir", "Ir", "Ir", "Ir", "Ir", "Ir", "Ir", "Ir", "Ir", "Ir", "Ir", "Ir", "Ir", "Ir", "Ir", "Ir", "Ir", "Ir", "Ir", "Ir", "Ir", "Ir", "Ir", "Ir", "Ir", "Ir", "Ir", "Ir", "Ir", "Ir", "Ir", "Ir", "Ir", "Ir", "Ir", "Ir", "Ir", "Ir", "Ir", "Ir", "Ir", "Ir", "Ir", "Ir", "Ir", "Ir", "Ir", "Ir"], "positions_angstrom": [[-13.417, 2.711, 5.626], [-9.584, 2.711, 5.626], [-5.751, 2.711, 5.626], [-1.918, 2.711, 5.626], [-17.251, 2.711, 5.626], [-15.331, 1.43, 5.5], [-11.498, 1.43, 5.5], [-7.665, 1.43, 5.5], [-3.831, 1.43, 5.5], [-19.164, 1.43, 5.5], [-15.333, 3.998, 5.504], [-11.499, 3.998, 5.504], [-7.666, 3.998, 5.504], [-3.833, 3.998, 5.504], [-19.166, 3.998, 5.504], [-15.332, 5.421, 7.311], [-11.499, 5.421, 7.311], [-7.666, 5.421, 7.311], [-3.832, 5.421, 7.311], [-19.166, 5.421, 7.311], [-13.416, 4.057, 7.382], [-9.583, 4.057, 7.382], [-5.75, 4.057, 7.382], [-1.916, 4.057, 7.382], [-17.249, 4.057, 7.382], [-13.416, 1.362, 7.381], [-9.583, 1.362, 7.381], [-5.75, 1.362, 7.381], [-1.916, 1.362, 7.381], [-17.249, 1.362, 7.381], [-13.416, 2.71, 9.304], [-9.583, 2.71, 9.304], [-5.75, 2.71, 9.304], [-1.917, 2.71, 9.304], [-17.25, 2.71, 9.304], [-15.333, 1.355, 9.305], [-11.5, 1.355, 9.305], [-7.666, 1.355, 9.305], [-3.833, 1.355, 9.305], [0.0, 1.355, 9.305], [-15.333, 4.066, 9.305], [-11.5, 4.066, 9.305], [-7.666, 4.066, 9.305], [-3.833, 4.066, 9.305], [0.0, 4.066, 9.305], [-15.331, 5.436, 11.202], [-11.515, 5.418, 11.261], [-7.655, 5.418, 11.26], [-3.838, 5.436, 11.203], [-0.001, 5.372, 11.173], [-13.428, 4.088, 11.202], [-9.585, 4.063, 11.32], [-5.741, 4.088, 11.202], [-2.006, 4.097, 11.177], [-17.162, 4.097, 11.176], [-13.422, 1.347, 11.198], [-9.584, 1.352, 11.32], [-5.746, 1.348, 11.198], [-1.859, 1.373, 11.3], [-17.309, 1.372, 11.299], [-13.468, 2.712, 12.996], [-9.585, 2.704, 13.121], [-5.704, 2.712, 12.996], [-1.934, 2.792, 13.035], [-17.236, 2.791, 13.035], [-15.32, 4.09, 13.264], [-11.636, 4.055, 13.319], [-7.535, 4.056, 13.318], [-3.851, 4.09, 13.264], [-0.001, 3.945, 12.841], [-15.317, 1.361, 13.261], [-11.646, 1.347, 13.318], [-7.526, 1.347, 13.317], [-3.854, 1.361, 13.261], [-0.004, 1.331, 13.826], [-15.112, 6.733, 15.295], [-12.242, 6.718, 15.316], [-9.589, 6.736, 15.601], [-6.934, 6.72, 15.316], [-4.063, 6.733, 15.295], [-1.361, 6.702, 15.44], [-17.816, 6.703, 15.44], [-15.118, 9.498, 15.301], [-12.239, 9.507, 15.317], [-9.589, 9.48, 15.603], [-6.938, 9.508, 15.317], [-4.061, 9.498, 15.301], [-1.35, 9.465, 15.54], [-17.828, 9.465, 15.538], [-16.395, 8.09, 17.23], [-13.704, 8.11, 17.161], [-11.029, 8.106, 17.277], [-8.147, 8.105, 17.276], [-5.472, 8.11, 17.161], [-2.781, 8.089, 17.23], [-0.004, 8.09, 17.315], [-16.417, 5.407, 17.27], [-13.686, 5.4, 17.192], [-10.999, 5.398, 17.343], [-8.177, 5.398, 17.342], [-5.49, 5.401, 17.192], [-2.759, 5.407, 17.27], [-0.005, 5.392, 17.375], [-15.064, 6.749, 19.182], [-12.326, 6.749, 19.182], [-9.588, 6.749, 19.182], [-6.85, 6.749, 19.182], [-4.112, 6.749, 19.182], [-1.374, 6.749, 19.182], [-17.802, 6.749, 19.182], [-15.064, 9.46, 19.182], [-12.326, 9.46, 19.182], [-9.588, 9.46, 19.182], [-6.85, 9.46, 19.182], [-4.112, 9.46, 19.182], [-1.374, 9.46, 19.182], [-17.802, 9.46, 19.182], [-16.433, 8.104, 21.1], [-13.695, 8.104, 21.1], [-10.957, 8.104, 21.1], [-8.219, 8.104, 21.1], [-5.481, 8.104, 21.1], [-2.743, 8.104, 21.1], [-0.005, 8.104, 21.1], [-16.433, 5.394, 21.1], [-13.695, 5.394, 21.1], [-10.957, 5.394, 21.1], [-8.219, 5.394, 21.1], [-5.481, 5.394, 21.1], [-2.743, 5.394, 21.1], [-0.005, 5.394, 21.1]]}, "notes_on_the_results": {"warnings": ["The ceramic's top, from which the height is taken, is at its highest O, and 0.72 Å above the bare face's. Of the atoms in its outer 1 Å, 9 of 10 O have risen by 0.15 to 0.72 Å, 1 of 5 Ce has risen by 0.14 Å and 1 of 10 O has sunk by 0.27 Å. The rest have kept their heights within 0.1 Å."]}, "run_times": ["search of a film's placings with PET-MAD (131 atoms): 130 s on 16 vCPUs (AMD EPYC).", "r²SCAN+rVV10 relaxation of a slab, 4 runs (75 to 131 atoms): 599 to 6,297 s each on 16 vCPUs (AMD EPYC, Intel Xeon).", "r²SCAN+rVV10 relaxation of a slab, 2 runs (56 atoms): 68 to 207 s each on 16 vCPUs (Intel Xeon).", "r²SCAN+rVV10 levels of a slab (131 atoms): 2,136 s on 16 vCPUs (AMD EPYC)."]}